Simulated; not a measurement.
{"formula": "GaAl3N4", "space_group": "Cm", "property": "point defect", "of": {"defect": "Ho on Ga's site"}, "method": {"name": "HSE06 supercell at one k-point, with the atoms held where r²SCAN left them after a search in PBEsol, and corrected for its size, with the 4f electrons of Ho held in the core, as many as Ho³⁺ has", "program": "VASP 6.6.1, with our DFT code for the band gap and the permittivities, and pydefect 0.10.1 for the correction", "known_error": "This sort of defect wasn't checked systematically, but donors' levels deeper than 0.1 eV were 0.3 eV from measured ones on average, and anion vacancies' 0.5 eV; any level at which the 4f shell of Ho gains or loses an electron is missing, and so is any charge that needs one; it binds localised holes less deeply than our study in r²SCAN, by up to 2 eV in the widest gaps."}, "notes": ["Charges from +2 to −2 were calculated, in a supercell of 64 atoms whose images lie 9.7 Å apart. There, at one mean-value k-point, away from Γ, VASP relaxed 13 defect structures with PBEsol, and then, with r²SCAN, the best at each charge that the defect held. A relaxation stops, often at its first step in the second functional, once it is predicted to gain under 4 meV more in the first or 8 meV in the second, and that gain is counted. One that runs out of steps may have up to 50 meV left. The size correction (after Kumagai and Oba) uses a static permittivity of 8.1 to 9.4 by axis.", "An electron that might trap itself beside it wasn't sought.", "The remaining notes are on the crystal's structure and ground state.", "The gap in r²SCAN is typically 20 to 30% too narrow, by our tests."], "caution": "Some of these results are doubtful; see the notes after them.", "structure": {"cell": {"a": 11.437, "b": 3.125, "c": 5.41, "beta": 118.23}, "sites": [["Ga", "2a", 0, 0, 0], ["Al", "2a", 0.2479, 0, 0.5825], ["Al", "2a", 0.4992, 0, 0.4999], ["Al", "2a", 0.7503, 0, 0.0836], ["N", "2a", 0.1937, 0, 0.1936], ["N", "2a", 0.4357, 0, 0.7633], ["N", "2a", 0.6886, 0, 0.6899], ["N", "2a", 0.9389, 0, 0.2791]], "relaxed_in": "r²SCAN", "starting_structure": "an ordered model of a disordered alloy, made by putting other elements into a structure from the Materials Project or the Crystallography Open Database and relaxing it with the learned potential PET-OMat"}, "values": {"stable_charges": null, "transition_levels": null}, "ground_state": {"method": "r²SCAN", "program": "our DFT code", "energy_above_hull_meV_per_atom": 5, "magnetic_order": "none"}, "notes_on_the_results": {"notes": ["VASP then ran HSE06 on two of the defect's structures and on the perfect cell, with the atoms held. Those are the states that were stable in r²SCAN or might become so, and the hybrid hasn't tested any other charge. The valence-band top is the perfect cell's highest level, moved by r²SCAN's step from its k-point to the true top, and the gap of 4.9 eV is HSE06's by our DFT code.", "Its levels in HSE06 aren't settled, since the study in r²SCAN, with self-interaction taken out, traps a hole on it, and the hybrid binds it less than that study does, and by under 0.6 eV if at all, on a structure from that study.", "Counting from the valence-band top, the study from r²SCAN's energies, in the same gap, has (+1/0) at 0.36 eV. That study's energy at a charge of +1 isn't plain r²SCAN's, whose self-interaction tends to spread a carrier. The trapped hole's energy is taken from its orbital, as calculated in the same structure without that carrier.", "These further numbers aren't settled. By HSE06's own states, at +1 and 0, (+1/0) lies 0.12 eV above the valence-band top.", "Another form of this crystal is 3 meV per atom lower, so this one may be unstable to a distortion that this supercell can't hold."]}, "run_times": {"this_property": ["Our DFT code, r²SCAN single point (8 atoms, 120 k-points): 4 s on 4 vCPUs (Intel Xeon 6975P-C).", "Our DFT code, HSE06 single point (8 atoms, 72 k-points): 10 s on 16 vCPUs (AMD EPYC).", "Our DFT code, r²SCAN single point with band energies (8 atoms, 243 k-points, bands at 4 k-points): 7 s on 4 vCPUs (AMD EPYC 9R45).", "Our DFT code, r²SCAN DFPT Γ-point phonons, permittivity and Born charges with their ground state (8 atoms, 120 k-points, further k-points of its own for the field's response): 43 s on 4 vCPUs (Intel Xeon Platinum 8488C).", "pydefect, finite-size charge corrections, 21 runs: 2 to 3 s each on 4 vCPUs, summing to 48 s.", "Its runs, timed or not, include those on the perfect crystal, and the semilocal search for the defect's structures."]}}